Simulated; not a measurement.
{"formula": "LaPd2Cu3", "space_group": "P6/mmm", "property": "Bader charges", "method": {"name": "r²SCAN, with Bader's analysis of the density", "program": "our DFT code", "known_error": "In our tests on over 100 crystals, our DFT code's and VASP's mean charges of an element differed by 0.01 e in the median, and by about 0.3 e at most, in perchlorates, where our DFT code's match a calculation with all the electrons."}, "notes": ["A Bader charge is not an oxidation state: in a salt it's usually smaller, and in an alloy it also counts how the atoms share the space.", "Our own script averages the atoms' charges, and gives any maximum of the density on a bond between two like atoms of a non-metal or metalloid to those atoms.", "Electrons between the atoms, as in an electride, count as an atom's unless the density has a maximum there."], "values": {"mean_charges_e": {"La": 1.57, "Pd": -0.61, "Cu": -0.11}, "mean_basin_volumes_Å3": {"La": 20.8, "Pd": 17.8, "Cu": 14.5}}, "structure": {"cell": {"a": 5.187, "c": 4.282}, "sites": [["La", "1a", 0, 0, 0], ["Pd", "2c", "1/3", "2/3", 0], ["Cu", "3g", 0.5, 0, 0.5]], "relaxed_in": "r²SCAN", "starting_structure": "a calculated one from the Open Quantum Materials Database"}, "ground_state": {"method": "r²SCAN", "program": "our DFT code", "energy_above_hull_meV_per_atom": 21, "magnetic_order": "none"}, "notes_on_the_results": {"notes": ["The remaining notes are on the crystal's structure and ground state.", "The crystal lies 21 meV per atom above another structure of this formula, one built by analogy with a form of LaCu₃Al₂, in space group Cmmm."]}, "run_times": {"this_property": ["Our DFT code, r²SCAN single point with Bader charges (6 atoms, 1,200 k-points): 25 s on 4 vCPUs (Intel Xeon)."]}}